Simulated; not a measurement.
{"formula": "IrPt6Zn", "space_group": "C2/m", "property": "Bader charges", "method": {"name": "r²SCAN, with Bader's analysis of the density", "program": "our DFT code", "known_error": "In our tests on over 100 crystals, our DFT code's and VASP's mean charges of an element differed by 0.01 e in the median, and by about 0.3 e at most, in perchlorates, where our DFT code's match a calculation with all the electrons."}, "notes": ["Sites are numbered by element in the order of the structure's list, and are given only where an element's atoms differ by 0.05 e or more.", "A Bader charge is not an oxidation state: in a salt it's usually smaller, and in an alloy it also counts how the atoms share the space.", "Our own script averages the atoms' charges, and gives any maximum of the density on a bond between two like atoms of a non-metal or metalloid to those atoms.", "Electrons between the atoms, as in an electride, count as an atom's unless the density has a maximum there.", "The values leave out spin–orbit coupling."], "caution": "The crystal's structure or ground state is in some doubt; see the notes after the results.", "structure": {"cell": {"a": 8.754, "b": 3.918, "c": 7.8, "beta": 116.7}, "sites": [["Ir", "2a", 0, 0, 0], ["Pt", "4i", 0.2461, 0, 0.8717], ["Pt", "4i", 0.2496, 0, 0.3762], ["Pt", "4i", 0.499, 0, 0.7504], ["Zn", "2c", 0, 0, 0.5]], "relaxed_in": "r²SCAN", "starting_structure": "a calculated one from the Alexandria database"}, "values": {"mean_charges_e": {"Ir": 0.17, "Pt": -0.16, "Zn": 0.78}, "charges_of_unlike_sites_e": {"Pt1": -0.11, "Pt2": -0.21, "Pt3": -0.15}, "mean_basin_volumes_Å3": {"Ir": 14.9, "Pt": 15.8, "Zn": 9.9}}, "ground_state": {"method": "r²SCAN", "program": "our DFT code", "energy_above_hull_meV_per_atom": 87, "magnetic_order": "ferromagnetic", "kind_of_order_is_decided_in_this_method": false}, "notes_on_the_results": {"notes": ["The remaining notes are on the crystal's structure and ground state.", "The magnetic order is undecided, since the lowest states are too close to rank with confidence. DFT often gives a metal weak moments that the real one lacks, so this one's may not be real.", "Spin–orbit coupling takes the ground state's largest spin moment from 0.31 to 0.12 μB."]}, "run_times": {"this_property": ["Our DFT code, r²SCAN single point with Bader charges (8 atoms, 810 k-points, spin-polarised): 57 s on 16 vCPUs (AMD EPYC)."]}}